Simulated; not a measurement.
{"formula": "ZnF2", "space_group": "P4_2/nmc", "property": "relaxed structure and formation energy", "method": {"name": "r²SCAN", "program": "dft", "known_error": "On oxides and halides in our tests, it missed measured formation enthalpies by 0.07 eV per atom and volumes by 1% on average. Its competing phases and elements may have used any of our builds. Put on one zero, their energies agreed within 0.13 meV per atom in nine of ten, but about one magnetic run in fifty ended in another state."}, "notes": ["A learned potential took the relaxation's first steps, and DFT finished it. No distortion of lower symmetry was looked for, except any that an order of spins or orbitals brings, so the crystal may be unstable against one.", "The hull is built from a list of measured and predicted phases of these elements, in the same method. Most of those were relaxed by a learned potential and then loosely by DFT, which in a few left the potential's cell as it was.", "The formation energy is relative to hcp Zn and F₂ molecules.", "The gap of a halide in r²SCAN is typically 25 to 35% too narrow, by our tests."], "structure": {"origin_choice": 2, "cell": {"a": 3.503, "c": 5.432}, "sites": [["Zn", "2a", 0.75, 0.25, 0.75], ["F", "4d", 0.25, 0.25, 0.0891]], "relaxed_in": "r²SCAN", "before_relaxation": {"source": "a calculated one from the Open Quantum Materials Database", "space_group": "P4_2/nmc", "origin_choice": 2, "cell": {"a": 3.482, "c": 5.339}, "sites": [["Zn", "2a", 0.75, 0.25, 0.75], ["F", "4d", 0.25, 0.25, 0.0765]]}}, "values": {"formation_energy_eV_per_atom": -2.526, "energy_above_hull_meV_per_atom": 64, "cohesive_energy_eV_per_atom": 3.6, "band_gap_eV": 4.5, "gap_is_direct": false, "least_direct_gap_eV": 4.89, "density_g_per_cm3": 5.15, "volume_Å3_per_atom": 11.11, "magnetic_order": "none", "dimensions_of_bonding": 3, "is_polar": false, "nearest_neighbours_Å": {"Zn–F": 1.96}, "neighbours": {"Zn": "8 F (4 at 1.96 and 4 at 2.54 Å)", "F": "4 Zn (2 at 1.96 and 2 at 2.54 Å, the nearest two 127° apart)"}, "shortest_distances_of_other_pairs_Å": {"Zn–Zn": 3.5}, "lowest_mixture_of_other_formulas": [{"formula": "F2", "space_group": "C2/c", "share_of_atoms": 0.667, "formation_energy_eV_per_atom": -0.048, "structure_is_from": "the Materials Project"}, {"formula": "Zn", "share_of_atoms": 0.333}], "energy_above_that_mixture_meV_per_atom": -2494}, "measured": ["Measured on ZnF2 (P42/mnm): band gap 7.0 eV.", "Measured on ZnF2 (P42/mnm): cohesive energy 3.63 eV per atom (heats of formation).", "Measured on ZnF2 (P42/mnm): cohesive energy 244.8 kcal/mol, or 3.539 eV per atom.", "Measured on ZnF2 (tetragonal, P42/mnm): density 4.84 g/cm³.", "Measured on ZnF2 (rutile, P42/mnm): density 4.95 g/cm³ (296 K, X-ray density).", "Measured on ZnF2 (tetragonal, P42/mnm): formation enthalpy -764 kJ/mol.", "Measured on ZnF2 (P42/mnm): formation enthalpy -764.9 kJ/mol (298 K).", "Measured on ZnF2 (P42/mnm): formation enthalpy -764.4 kJ/mol, or -2.641 eV/atom (298 K, fluorine bomb calorimetry).", "Measured on ZnF2 (P42/mnm): volume 11.56 Å³/atom (293 K, diffraction).", "Measured on ZnF2 (P42/mnm): volume 11.56 Å³/atom (diffraction)."], "notes_on_the_results": {"notes": ["Through its 8 F, Zn shares edges with 12 Zn.", "The strongest bonds, judged by their lengths, form layers, but the longer bonds between those, of which the shortest is Zn–F at 2.54 Å, add up to enough for the network to count as three-dimensional. They wouldn't if all were about 0.1 Å longer, so calling it three-dimensional says little about how firmly the layers hold.", "The crystal lies 64 meV per atom above another structure of this formula, a measured one (COD 2103615) in space group P4_2/mnm. That structure has a formation energy of −2.591 eV per atom and 11.5 Å³ per atom, and is listed with 6 atoms in its primitive cell. On its own mesh of k-points, that structure's gap is 4.3 eV in r²SCAN.", "No moments survive from a start with parallel spins.", "The band gap is indirect, from a point near k = (0.21, 0.21, 0) to Γ. The least direct gap lies at Γ. Here k is in the reciprocal axes of the conventional cell."]}, "run_times": {"relaxation_and_ground_state": ["The learned potential PET-MAD, first guess at the structure, which DFT may not use (6 atoms): 10 s on 4 vCPUs (AMD EPYC).", "r²SCAN single point (6 atoms, 150 k-points, spin-polarised): 11 s on 4 vCPUs (Intel Xeon).", "r²SCAN relaxation, 2 runs (6 atoms): 16 s (576 k-points, 2 steps) and 17 s (150 k-points, 7 steps) on 4 vCPUs (Intel Xeon).", "r²SCAN single point with band energies, 3 runs (6 atoms, 150 k-points): from 7 s (bands at 10 k-points) to 12 s (bands at 97 k-points) on 4 vCPUs (Intel Xeon), summing to 27 s.", "Together these used 5.4 vCPU-minutes."]}}